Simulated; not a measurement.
{"formula": "MgCdSe2", "space_group": "P3m1", "property": "orbital make-up of the electronic states", "method": {"name": "r²SCAN+rVV10, with Löwdin's projections of the states", "program": "our DFT code", "known_error": "In our tests on 61 crystals, our DFT code and VASP agreed within 0.05 eV on a centre and 1 point on a share nine times in ten, but another choice of orbitals often changes a share by 10 to 60% of itself, and typically moves a centre by 0.1 eV, or by 0.3 for an early metal's d and 0.7 for a metal's p."}, "notes": ["Our DFT code projects the states on free atoms' orbitals, made orthogonal by Löwdin's method, and our own script averages over energy, so counts and shares are approximate.", "A shell's centre is the mean energy of the middle 80% of its filled states, over all its element's atoms, and its marks are the means around their 10% and 90% points. Its count includes its share of the bonds, so a formally empty shell has one too.", "In our tests against measurement (in arXiv:1505.05245 and arXiv:2007.11150), r²SCAN put the d states of Zn and Cd 1.6 to 3.2 eV too high.", "Energies are from the valence-band top, and states are counted down to −17 eV. A shell may have gaps between its marks, so its centre is a mean and needn't be a level. Weight in a distant band can pull a mark far out, and the centre too.", "The shares of the highest filled and the lowest empty state are means over any states that are degenerate with them. Those within 0.3 eV can differ, since a flatter band nearby can outweigh that state.", "These states are calculated without spin–orbit coupling, which would split Se 4p.", "The remaining notes are on the crystal's structure and ground state.", "The gap in r²SCAN+rVV10 is typically 20 to 30% too narrow, by our tests."], "caution": "Some of these results are doubtful; see the notes after them.", "structure": {"cell": {"a": 4.262, "c": 6.922}, "sites": [["Mg", "1a", 0, 0, 0], ["Cd", "1b", "1/3", "2/3", 0.4932], ["Se", "1a", 0, 0, 0.6285], ["Se", "1b", "1/3", "2/3", 0.1111]], "relaxed_in": "r²SCAN+rVV10", "starting_structure": "a calculated one from the Open Quantum Materials Database"}, "values": {"filled_shells": {"Cd 4d": {"electrons_per_atom": 10.0, "centre_eV": -7.63, "lower_mark_eV": -7.8, "upper_mark_eV": -7.4}, "Se 4p": {"electrons_per_atom": 5.3, "centre_eV": -1.84, "lower_mark_eV": -3.6, "upper_mark_eV": -0.7}}, "shares_within_0.3_eV_of_the_valence_band_top_percent": {"Se 4p": 93, "Cd 4d": 5, "the rest": 2}, "shares_within_0.3_eV_of_the_conduction_band_bottom_percent": {"Se 4p": 11, "the rest": 89}, "shares_of_the_highest_filled_state_percent": {"Se 4p": 94, "Cd 4d": 5, "the rest": 1}, "shares_of_the_lowest_empty_state_percent": {"Se 4p": 4, "the rest": 96}}, "ground_state": {"method": "r²SCAN+rVV10", "program": "our DFT code", "energy_above_hull_meV_per_atom": 13, "magnetic_order": "none"}, "notes_on_the_results": {"notes": ["At the conduction-band bottom the band is so light that few k-points lie near it, so the shares within 0.3 eV of it may be off by 10 points.", "The rest of the states lies in shells that aren't named, such as most elements' outer s, or in no orbital, as between the atoms. At the conduction-band bottom it is so large that the named shells are a poor description. Most metals' empty p shells aren't projected on, so their neighbours' counts and shares take in part of that weight."]}, "run_times": {"this_property": ["Our DFT code, r²SCAN+rVV10 single point with density of states (4 atoms, 196 k-points, 1,800-point k-mesh for the density of states): 22 s on 4 vCPUs (AMD EPYC)."]}}